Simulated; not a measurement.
{"formula": "Cd0.114Mg0.886Te", "space_group": "F-43m", "property": "random alloy", "of": {"alloy": "Cd1-xMgxTe", "x": 0.886}, "method": {"name": "r²SCAN+rVV10 on a special quasirandom cell of 70 atoms, at 0 K and without the entropy of mixing; the gap is HSE06's without spin–orbit coupling, self-consistent on one k-point, plus what a dense mesh adds in the end members, and with degenerate band edges averaged", "program": "The DFT code, and icet 4.0 for the arrangement", "known_error": "In our tests on 14 alloys of tetrahedral semiconductors, the gap (with spin–orbit coupling, where that was calculated) was on average 0.2 eV narrower than the measured one (mostly at low temperature); and six alloys' interaction parameters lay on average 0.03 eV from those fitted to phase diagrams, usually above."}, "notes": ["The gap with spin–orbit coupling is HSE06's, less the 0.26 eV that the coupling takes from the end members' gaps in r²SCAN+rVV10, in proportion.", "The cell holds only 4 Cd atoms, so it is a rough stand-in for a random alloy, above all for the bowing.", "The distances are means over each shared site's 4 nearest atoms.", "The formation energy is relative to hcp Mg, hcp Cd and trigonal Te."], "structure": {"cell": {"a": 6.448}, "sites": [[{"Cd": 0.114, "Mg": 0.886}, "4a", 0, 0, 0], ["Te", "4c", 0.25, 0.25, 0.25]], "relaxed_in": "r²SCAN+rVV10", "starting_structure": "one between the relaxed CdTe and MgTe, both begun in the structure of CdTe, which is a measured one from the Crystallography Open Database"}, "values": {"band_gap_eV": 3.07, "band_gap_with_spin_orbit_eV": 2.81, "gap_type": "direct", "valence_top_at": "Γ", "conduction_bottom_at": "Γ", "gaps_to_the_conduction_edge_at_other_points_eV": {"X": 3.51}, "bowing_at_this_x_eV": 0.6, "end_members_gaps_in_this_structure_eV": {"CdTe": 1.57, "MgTe": 3.33}, "mixing_energy_meV_per_atom": 0.8, "interaction_parameter_eV_per_shared_site": 0.016, "formation_energy_eV_per_atom": -0.97, "density_g_per_cm3": 4.01, "volume_Å3_per_atom": 33.52, "volume_above_vegards_law_percent": -0.1, "mean_nearest_neighbour_distances_Å": {"Cd–Te": 2.83, "Mg–Te": 2.79}}, "ground_state": {"method": "r²SCAN+rVV10", "program": "dft", "energy_above_hull_meV_per_atom": 1}, "notes_on_the_results": {"notes": ["The structure is the supercell's average, in CdTe's symmetry, and the atoms lie up to 0.05 Å from its sites. A learned potential took the relaxation's first steps, and DFT finished it."]}, "run_times": {"this_property": ["r²SCAN+rVV10 single point, 7 runs (2 atoms): from 3 s (5×5×5 k-mesh) to 12 s (280 k-points) on 4 vCPUs, summing to 43 s.", "r²SCAN+rVV10 relaxation, 2 runs (2 atoms, 5×5×5 k-mesh): 5 s (5 steps) and 6 s (4 steps) on 4 vCPUs.", "r²SCAN+rVV10 relaxation (70 atoms, 2×2×2 k-mesh, 4 steps): 1.8 min on 16 vCPUs (AMD EPYC).", "r²SCAN+rVV10 single point with band energies, 6 runs (2 atoms): from 2 s (5×5×5 k-mesh, bands at 2 k-points) to 7 s (35 k-points, bands at 2 k-points) on 4 vCPUs, summing to 29 s.", "r²SCAN+rVV10 single point with band energies (70 atoms, 1 k-point, bands at 4 k-points): 25 s on 16 vCPUs (AMD EPYC).", "r²SCAN+rVV10+SOC single point with band energies, 4 runs (2 atoms): from 4 s (5×5×5 k-mesh, with a search for the band edges over many further k-points) to 10 s (35 k-points, bands at 2 k-points) on 4 vCPUs, summing to 29 s.", "The learned potential PET-MAD, first guess at the structure, which DFT may not use (2 atoms): 10 s on 4 vCPUs (AMD EPYC).", "The learned potential PET-MAD, relaxations of the shaken end members, with the choice of their supercell (70 atoms): 47 s on 4 vCPUs (AMD EPYC).", "HSE06 single point with band energies, 4 runs (2 atoms, bands at 2 k-points): from 7 s (4×4×4 k-mesh) to 13 s (6×6×6 k-mesh) on 16 vCPUs (AMD EPYC), summing to 39 s.", "icet and the learned potential PET-MAD, search for a special quasirandom structure, and its relaxation to start DFT from (70 atoms): 21 s on 4 vCPUs (Intel Xeon).", "HSE06 single point with unfolded bands (70 atoms, 1 k-point, bands at 2 k-points): 14 min on 32 vCPUs (AMD EPYC).", "Together these used 8.4 vCPU-hours.", "Of these, the runs added for a random alloy's supercell (methods run: r²SCAN+rVV10, a learned potential, HSE06, r²SCAN+rVV10+SOC) used 8.4 vCPU-hours.", "A calculation may also rest on runs that weren't added for it.", "Its runs, timed or not, include those on its pure end members."]}}